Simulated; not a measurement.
{"title": "Selective deposition: binding and first reactions of Mo(CO)₆ [hexacarbonylmolybdenum] on amorphous Ta₂O₅ with 4.7 OH per nm²", "notation": "A star marks what is bound to the surface. CO is carbonyl.", "series": [{"series": "Selective deposition: Mo(CO)₆ [hexacarbonylmolybdenum] on each surface", "what_changes": "the surface"}, {"series": "Selective deposition: each precursor on amorphous Ta₂O₅ with 4.7 OH per nm²", "what_changes": "the precursor"}], "method": {"slab": "The slab was cut from a glass that the learned potential PET-MAD-S 1.6 quenched from the melt, and that r²SCAN+rVV10 relaxed to zero stress. Its lower part is held, and carries three split water molecules. That potential placed the water, and annealed the slab, and r²SCAN+rVV10 then chose among several forms. For this record DFT relaxed all but the 49 held atoms of the slab's 102 (Ta₂₄H₁₂O₆₆), in a periodic cell of 11.13 by 11.42 Å at 92° (1.27 nm²) that is 32.5 Å high.", "dft": "Plane-wave PAW DFT, with a cutoff of 540 eV (around which the plane waves fade out), the Γ point alone, Gaussian smearing of 0.01 eV and a dipole correction. Each gas is one molecule in a box, at the same cutoff. Structures were converged on r²SCAN+rVV10's own forces, to 0.03 eV/Å unless a doubt says otherwise, by our optimiser, in which a learned potential only chooses the next point. Each energy is then a single point with a search for lower electronic states, magnetic ones included. The values in HSE06-D3(BJ), optB88-vdW, rev-vdW-DF2 and ωB97M-V are such single points on r²SCAN+rVV10's structures, and not those methods' own minima or saddles.", "search_for_poses": "Poses of the whole molecule were proposed by the learned potential PET-MAD-S 1.6.0 and another learned potential, from 240 starts and by brief heating. DFT relaxed 6 of the lowest. The bound state is the lowest that stayed whole, of those and of the reactions' own starts, and a lower one may exist.", "search_for_reactions": "The sorts of reaction were chosen by rule, from the molecule's groups and the face's sites. Each was searched with the potential PET-MAD (PET-MAD-S 1.6, learned from r²SCAN without spin), with D3(BJ) added, from many docked starts at a few sites of each kind and from the lowest poses, by climbing from half-made bonds and by driving them. A second search with a learned potential proposed further paths. DFT followed the likeliest paths of the likeliest sorts, going by their tops and by how firmly their products are held. A product is its own path's, and a lower one may lie at another site. A saddle has a negative curvature in DFT, and was followed down on both sides. No barrier was searched for between the gas, the bound state and a path's own start. A lower path, or another reaction altogether, may exist.", "warnings": "The optimiser's points go through the program's interface for dynamics, which can warn of a trajectory's energy whenever the search jumps to an unrelated structure. A real change of electronic state at a given structure shows against its single point, and is then listed as a doubt.", "states": "All of these are r²SCAN+rVV10's, unless a key names another method. An atom's number is its place in the cell, and a bonded neighbour is any atom within about 1.3 times the sum of the covalent radii, which at a saddle can be a mere contact. Energies count from the surface before the step, with any arriving gas far away. An imaginary wavenumber is from DFT's curvature along a direction that the optimiser's model gave, so its size is a lower limit. A slab's gap and edges are those of the whole thin slab at its k-points, surface states and underside included, so they aren't the material's own. Where a molecule has no bound empty level, its LUMO is a state of its box. The dipole is the whole cell's, and is positive where its positive end is on top. Lists of vibrations hold the other atoms still, and so can give a smaller imaginary one. Positions are those of the molecule and the atoms that hold it, with the vacuum along +z."}, "known_errors": ["This method's transition states missed our check against measurements: r²SCAN+rVV10 put 18 of 19, mostly of small molecules on silicon and metals, lower against the gas than experiments do, and was off by 0.38 eV on average (76% of their mean size, or 3.7 decades in a rate at 250 °C), and rev-vdW-DF2 by 0.30 eV (59%). A second check judged r²SCAN+rVV10's mean errors by pass marks that we fixed beforehand. Its measurements are mostly of small molecules, and its desorptions mostly of weakly bound ones, near 200 K. The 55 free-energy barriers to desorption from metals were 22% off, mostly too high, which passes, but is no better than guessing one value for all (rev-vdW-DF2 was 30% off, mostly too low, and misses). Without Au and Ag r²SCAN+rVV10's error is 32%, which would miss. The 31 on bare oxides and graphite were 18% off, which passes (rev-vdW-DF2 was 29% off, and misses). The 20 prefactors of desorption were 1.5 decades off, mostly too high, which only just passes, but is no better than guessing one value for all. The 16 free-energy barriers to a first reaction on metals were 26% off, mostly too low, which misses (rev-vdW-DF2 was 26% off, mostly too low, and misses). The 14 free-energy barriers to a layer's decomposition on metals were 51% off, mostly too high, which misses, and is no better than guessing one value for all (rev-vdW-DF2 was 50% off, and misses). The worst was four times too high, in a perfect layer that left its fragments no free site, and 3 more layers gave no value. The 10 chances that a precursor reacts at a collision were 4.2 decades off, too high in 8, which misses, and is no better than guessing one value for all (rev-vdW-DF2 was 4.0 decades off, too high in 8, and misses). About half of those references are our estimates from the dose that saturates a face, whereas the calculation is for its best site. The 12 chances that H₂ or CH₄ reacts at a collision with a metal were 1.6 decades off, too high in 12, which passes (rev-vdW-DF2 was 1.0 decades off, too high in 10, and passes). The 43 full layers' densities were 27% off, which misses. On metals the outcome was right for 42 of 43 molecules that react on heating, and 18 of 27 that leave whole, which misses. Another 5 of its slowest cases hadn't ended. No rate was checked for a precursor of Mo, Ru or Hf, on a native oxide, or for any precursor on a layer.", "In r²SCAN+rVV10, 39 bound states moved by 0.02 eV on average (1% of the binding), and by 0.2 eV at most. The tops of 34 fastest reactions moved by 0.11 eV (11% of the barrier): four were lower by 0.1 to 0.5 eV, and three were higher, the worst by 0.8 and 1.2 eV. Once a slower reaction's top fell by 0.5 eV, which made it the fastest. Both searches share their potentials and their rules for sites, so they can miss the same path.", "Outside the rates, energies are electronic ones, extrapolated to no smearing, with no zero-point, thermal or entropy terms and no spin–orbit coupling. They hold for this slab and coverage, and the slab's size wasn't varied for this case.", "The face is one ideal slab, without steps, defects or impurities other than any that its description names, and it carries one such molecule in each cell.", "These are calculated steps on ideal slabs, and no forecast of whether or where a film grows, even where the methods agree. A rule that we built on such steps called 22 of 50 published cases of selective deposition rightly (44%), where always saying “no selectivity” gets 25.", "The Ta₂O₅ slab isn't in its lowest form. The values here count from the slab as it was prepared, unless they say otherwise."], "doubts": ["This is one patch of 1.3 nm² of one glass, whose sites differ from each other and from other patches'."], "binding": {"value": {"quantity": "adsorption energy, which is negative where it binds. With its sign turned it's the barrier to desorption, if none lies in the way of adsorption", "eV": {"r²SCAN+rVV10": -0.81, "HSE06-D3(BJ)": -1.0, "optB88-vdW": -0.91, "rev-vdW-DF2": -0.61, "ωB97M-V": -0.86}, "agreement": "The slab's 5 methods with dispersion agree on the sign, and span 0.39 eV, or 48% of r²SCAN+rVV10's value."}, "relaxed_poses_above_the_lowest_in_r²SCAN+rVV10_eV": "0.00, 0.00, 0.00, 0.00, 0.06, 0.13. These are the relaxations' own energies, before any search for a lower magnetic state.", "held_by": "3 hydrogen bonds between its O and the face's H", "shortest_distances_Å": {"its O to the face's H": 2.15}, "states": {"the surface alone": {"bonded_neighbours_Å": {"H95": "O94 0.96", "H98": "O97 0.96"}, "bader_charges_e": {"H95": 0.6, "H98": 0.58}, "gap_eV": {"r²SCAN+rVV10": 3.77, "HSE06-D3(BJ)": 4.87}, "band_edges_from_the_vacuum_eV": {"r²SCAN+rVV10": {"highest_filled": -6.63, "lowest_empty": -2.87}, "HSE06-D3(BJ)": {"highest_filled": -7.41, "lowest_empty": -2.54}}, "dipole_e_Å": 0.37}, "the free molecule": {"bonded_neighbours_Å": {"Mo103": "C112 2.05, C104 2.05, C110 2.05, C108 2.05, C106 2.05, C114 2.05", "O107": "C106 1.14", "O111": "C110 1.14"}, "bader_charges_e": {"Mo103": 1.45, "O107": -1.18, "O111": -1.18}, "homo_lumo_gap_eV": {"r²SCAN+rVV10": 3.91, "HSE06-D3(BJ)": 4.64}}, "the bound molecule": {"bonded_neighbours_Å": {"H95": "O94 0.96", "H98": "O97 0.96", "Mo103": "C112 2.04, C110 2.04, C114 2.05, C108 2.06, C106 2.06, C104 2.07", "O107": "C106 1.14", "O111": "C110 1.14"}, "bader_charges_e": {"H95": 0.61, "H98": 0.6, "Mo103": 1.46, "O107": -1.19, "O111": -1.2, "sum over the atoms from the gas": -0.02}, "gap_eV": {"r²SCAN+rVV10": 3.56, "HSE06-D3(BJ)": 4.21}, "dipole_e_Å": 0.29}}, "vibrations": {"method": "r²SCAN+rVV10, harmonic, with imaginary wavenumbers written as negative", "moving_atoms": "C6H2MoO6", "zero_point_energy_less_the_reactants_eV": 0.02, "wavenumbers_per_cm": [3737, 3732, 2163, 2075, 2060, 2052, 2019, 2009, 623, 616, 615, 611, 586, 530, 526, 525, 485, 481, 478, 428, 418, 409, 409, 390, 386, 372, 342, 340, 338, 282, 126, 110, 96, 95, 92, 88, 80, 76, 65, 46, 43, 39, 32, 27, 21]}, "positions_Å": "O94 6.41 0.18 17.97; H95 5.98 -0.52 18.45; O97 2.43 5.27 15.77; H98 2.27 4.41 16.15; Mo103 1.17 -0.10 18.44; C104 0.78 -1.21 16.74; O105 0.56 -1.84 15.82; C106 3.03 -0.97 18.65; O107 4.06 -1.40 18.86; C108 0.33 -1.61 19.56; O109 -0.15 -2.44 20.17; C110 1.93 1.40 17.29; O111 2.31 2.26 16.63; C112 -0.62 0.88 18.38; O113 -1.58 1.50 18.41; C114 1.59 0.96 20.14; O115 1.83 1.55 21.09"}, "reactions": [{"sort": "loss of its CO to the gas", "equation": "Mo(CO)₆ → Mo(CO)₅* + CO", "reacting_bonds": {"where_the_path's_search_began": "at an OH bonded to one Ta", "bonds_to_form": ["Mo103–O97"], "bonds_to_break": ["Mo103–C106"]}, "outcome": "One saddle was found on the path.", "values": [{"quantity": "barrier, from the bound molecule to the highest saddle", "eV": {"r²SCAN+rVV10": 1.24, "HSE06-D3(BJ)": 1.29, "optB88-vdW": 1.26, "rev-vdW-DF2": 1.27, "ωB97M-V": 1.25}, "agreement": "The slab's 5 methods with dispersion span 0.05 eV, or 4% of r²SCAN+rVV10's value."}, {"quantity": "energy of the highest saddle, from the reactants apart", "eV": {"r²SCAN+rVV10": 0.42, "HSE06-D3(BJ)": 0.29, "optB88-vdW": 0.35, "rev-vdW-DF2": 0.66, "ωB97M-V": 0.4}, "agreement": "The slab's 5 methods with dispersion agree on the sign, and span 0.37 eV, or 88% of r²SCAN+rVV10's value."}, {"quantity": "reaction energy with all the products on the surface, from the reactants apart", "eV": {"r²SCAN+rVV10": -0.25, "HSE06-D3(BJ)": -0.45, "optB88-vdW": -0.29, "rev-vdW-DF2": 0.05, "ωB97M-V": -0.3}, "agreement": "The slab's 5 methods with dispersion disagree on the sign, and span 0.50 eV, or 200% of r²SCAN+rVV10's value."}, {"quantity": "reaction energy with the by-product in the gas, from the reactants apart", "eV": {"r²SCAN+rVV10": 0.06, "HSE06-D3(BJ)": -0.1, "optB88-vdW": 0.07, "rev-vdW-DF2": 0.31, "ωB97M-V": 0.01}, "agreement": "The slab's 5 methods with dispersion disagree on the sign, and span 0.41 eV, about a value near zero."}, {"quantity": "desorption energy of the by-product, which includes the surface's relaxation afterwards, with no barrier searched for", "eV": {"r²SCAN+rVV10": 0.3, "HSE06-D3(BJ)": 0.35, "optB88-vdW": 0.36, "rev-vdW-DF2": 0.26, "ωB97M-V": 0.31}, "agreement": "The slab's 5 methods with dispersion agree on the sign, and span 0.10 eV, or 33% of r²SCAN+rVV10's value."}], "states": [{"state": "the path's start", "is": "a minimum", "energy_eV": -0.65, "lengths_Å": {"Mo103–O97": 3.89, "Mo103–C106": 2.08}, "bonded_neighbours_Å": {"O97": "H98 0.96, Ta76 1.99", "Mo103": "C114 2.04, C108 2.04, C112 2.05, C104 2.06, C110 2.06, C106 2.08", "C106": "O107 1.14, Mo103 2.08"}, "bader_charges_e": {"O97": -1.23, "Mo103": 1.46, "C106": 0.98, "sum over the atoms from the gas": -0.01}, "gap_eV": {"r²SCAN+rVV10": 3.36, "HSE06-D3(BJ)": 4.02}, "dipole_e_Å": 0.25}, {"state": "the saddle", "is": "a saddle", "energy_eV": 0.42, "lengths_Å": {"Mo103–O97": 2.7, "Mo103–C106": 2.8}, "angles_deg": {"C106–Mo103–O97": 64}, "imaginary_wavenumber_per_cm": 101, "bonded_neighbours_Å": {"O97": "H98 0.97, Ta76 2.05", "Mo103": "C112 1.93, C114 2.03, C108 2.03, C110 2.06, C104 2.07", "C106": "O107 1.13"}, "bader_charges_e": {"O97": -1.24, "Mo103": 1.48, "C106": 1.15}, "gap_eV": {"r²SCAN+rVV10": 2.35, "HSE06-D3(BJ)": 3.02}, "dipole_e_Å": -0.1}, {"state": "the path's end", "is": "a minimum", "energy_eV": -0.25, "lengths_Å": {"Mo103–O97": 2.27, "Mo103–C106": 5.79}, "bonded_neighbours_Å": {"O97": "H98 0.98, Ta76 2.04, Mo103 2.27", "Mo103": "C112 1.96, C114 1.99, C108 2.01, C110 2.06, C104 2.08, O97 2.27", "C106": "O107 1.13"}, "bader_charges_e": {"O97": -1.26, "Mo103": 1.53, "C106": 1.22}, "gap_eV": {"r²SCAN+rVV10": 2.23, "HSE06-D3(BJ)": 2.91}, "dipole_e_Å": -0.11, "other_bonds_since_the_reactants": "Ta60–O115 formed"}, {"state": "the surface after the step", "is": "a minimum", "lengths_Å": {"Mo103–O97": 2.27}, "bonded_neighbours_Å": {"O97": "H98 0.98, Ta76 2.04, Mo103 2.27", "Mo103": "C112 1.96, C114 2.00, C108 2.01, C110 2.06, C104 2.07, O97 2.27"}, "bader_charges_e": {"O97": -1.26, "Mo103": 1.53}, "gap_eV": {"r²SCAN+rVV10": 2.22, "HSE06-D3(BJ)": 2.9}, "band_edges_from_the_vacuum_eV": {"r²SCAN+rVV10": {"highest_filled": -5.73, "lowest_empty": -3.5}, "HSE06-D3(BJ)": {"highest_filled": -6.08, "lowest_empty": -3.18}}, "dipole_e_Å": -0.07, "other_bonds_since_the_reactants": "Ta60–O115 formed"}, {"state": "the leaving gas", "is": "a molecule of CO", "bonded_neighbours_Å": {"C106": "O107 1.13"}, "bader_charges_e": {"C106": 1.21}, "homo_lumo_gap_eV": {"r²SCAN+rVV10": 7.82, "HSE06-D3(BJ)": 9.19}}], "vibrations_at_its_top": {"method": "r²SCAN+rVV10, harmonic, with imaginary wavenumbers written as negative", "moving_atoms": "C6HMoO6", "zero_point_energy_less_the_reactants_eV": -0.02, "wavenumbers_per_cm": [3686, 2143, 2107, 2040, 1992, 1965, 1961, 646, 617, 612, 568, 556, 548, 542, 511, 479, 430, 423, 399, 395, 383, 368, 340, 281, 238, 166, 135, 133, 120, 110, 95, 86, 81, 74, 67, 61, 58, 43, 35, 30, 23, -91]}, "positions_Å": {"the saddle": "Ta76 1.73 5.83 13.99; O97 2.53 5.07 15.72; H98 3.36 4.61 15.54; Mo103 2.30 3.91 18.14; C104 2.47 5.36 19.61; O105 2.61 6.06 20.49; C106 0.58 6.06 17.63; O107 -0.26 6.66 18.09; C108 0.43 3.42 18.77; O109 -0.53 3.02 19.26; C110 4.34 4.05 17.94; O111 5.48 3.99 18.05; C112 2.79 2.65 19.52; O113 3.09 1.88 20.33; C114 2.27 2.30 16.91; O115 2.31 1.29 16.36", "the surface after the step": "Ta60 3.42 0.35 14.15; Ta76 1.70 5.79 14.02; O97 2.31 5.26 15.89; H98 2.69 6.07 16.29; Mo103 2.42 3.90 17.70; C104 2.39 5.60 18.88; O105 2.36 6.49 19.60; C108 0.52 3.54 18.23; O109 -0.45 3.17 18.75; C110 4.48 3.89 17.73; O111 5.59 3.76 18.00; C112 2.71 2.82 19.31; O113 2.88 2.18 20.26; C114 2.38 2.16 16.72; O115 2.34 1.08 16.30"}}], "rates": {"about": "Rates are by transition-state theory, from each named method's energies on r²SCAN+rVV10's structures, with a value for each temperature. The spread is the range of the methods' logarithms. rev-vdW-DF2 and optB88-vdW are close kin, so their agreement shows little. Gases are ideal, with their translation, rigid rotation, symmetry number and spin. Calculated vibrations are r²SCAN+rVV10's harmonic ones, of the whole molecule and of the surface's light atoms that it engages. A small imaginary one counts as real, and any under 50 cm⁻¹ is raised to that. Every site is taken to cover 0.2 nm², to match the calculated one, to ignore its neighbours and to trap each molecule that strikes it while it's empty. Desorption follows from that by detailed balance. “At once” marks a constant over kT/h, about 10¹³ s⁻¹, where this theory fails and no spread is given. A reaction's rate is how fast an unreacted site is converted for good, if that were its only reaction. A product can fall back until its by-product leaves, or until a further step uses it up, which is assumed to take a second. Only the time that a site spends unreacted is counted, so a rate can exceed that step's. The rate includes the wait for a molecule, so it can't exceed the collisions, and methods that all reach that limit may still differ on the barrier. Tunnelling, other conformers and a weakly bound molecule's free gliding are left out, so the spread isn't the whole error. These are single steps on an ideal face, and not rates of growth.", "celsius": [150, 250, 350, 450], "gas_pressure_Pa": 10, "log10_collisions_with_a_site_per_second": [4.2, 4.2, 4.1, 4.1], "the_whole_molecule": {"vibrations": "calculated", "entropy_of_adsorption_J_per_mol_K_at_250_C_and_1_bar": -178, "desorption": {"log10_prefactor_per_second_at_250_C": 17.2, "arrhenius_activation_energy_eV_at_250_C": {"r²SCAN+rVV10": 0.7, "rev-vdW-DF2": 0.5, "optB88-vdW": 0.8, "HSE06-D3(BJ)": 0.88, "ωB97M-V": 0.75}, "log10_rate_constant_per_second": {"r²SCAN+rVV10": [8.8, 10.5, 11.5, 12.3], "rev-vdW-DF2": [11.3, 12.5, "at once", "at once"], "optB88-vdW": [7.7, 9.5, 10.8, 11.6], "HSE06-D3(BJ)": [6.7, 8.7, 10.1, 11.0], "ωB97M-V": [8.3, 10.1, 11.2, 12.0], "spread": [4.6, 3.8, null, null]}}, "log10_share_of_sites_taken_if_it_did_not_react": {"r²SCAN+rVV10": [-4.6, -6.3, -7.4, -8.2], "rev-vdW-DF2": [-7.1, -8.3, -9.1, -9.7], "optB88-vdW": [-3.5, -5.4, -6.6, -7.5], "HSE06-D3(BJ)": [-2.5, -4.6, -6.0, -6.9], "ωB97M-V": [-4.1, -5.9, -7.1, -7.9], "spread": [4.6, 3.7, 3.1, 2.8]}}, "reactions": [{"equation": "Mo(CO)₆ → Mo(CO)₅* + CO", "vibrations": "calculated", "over_its_transition_state_from_the_bound_molecule": {"log10_prefactor_per_second_at_250_C": 13.0, "arrhenius_activation_energy_eV_at_250_C": {"r²SCAN+rVV10": 1.22, "rev-vdW-DF2": 1.25, "optB88-vdW": 1.24, "HSE06-D3(BJ)": 1.27, "ωB97M-V": 1.24}, "log10_rate_constant_per_second": {"r²SCAN+rVV10": [-1.5, 1.3, 3.2, 4.5], "rev-vdW-DF2": [-1.9, 1.0, 2.9, 4.3], "optB88-vdW": [-1.8, 1.1, 3.0, 4.4], "HSE06-D3(BJ)": [-2.1, 0.8, 2.8, 4.2], "ωB97M-V": [-1.7, 1.1, 3.0, 4.4], "spread": [0.6, 0.5, 0.4, 0.3]}}, "log10_reverse_rate_constant_per_second": {"r²SCAN+rVV10": [5.2, 6.7, 7.7, 8.5], "rev-vdW-DF2": [5.9, 7.3, 8.2, 8.9], "optB88-vdW": [5.5, 7.0, 8.0, 8.7], "HSE06-D3(BJ)": [4.4, 6.0, 7.2, 8.0], "ωB97M-V": [4.8, 6.4, 7.5, 8.3], "spread": [1.5, 1.3, 1.0, 0.9]}, "desorption_of_its_by_product": {"log10_prefactor_per_second_at_250_C": 14.2, "arrhenius_activation_energy_eV_at_250_C": {"r²SCAN+rVV10": 0.21, "rev-vdW-DF2": 0.17, "optB88-vdW": 0.27, "HSE06-D3(BJ)": 0.26, "ωB97M-V": 0.22}, "log10_rate_constant_per_second": {"r²SCAN+rVV10": [11.7, 12.2, 12.5, 12.7], "rev-vdW-DF2": [12.2, 12.6, 12.8, 13.0], "optB88-vdW": [11.0, 11.6, 12.0, 12.3], "HSE06-D3(BJ)": [11.1, 11.7, 12.1, 12.4], "ωB97M-V": [11.6, 12.1, 12.4, 12.7], "spread": [1.2, 1.0, 0.8, 0.7]}}, "log10_chance_that_a_colliding_molecule_reacts_before_it_leaves": {"r²SCAN+rVV10": [-10.3, -9.2, -8.4, -7.8], "rev-vdW-DF2": [-13.2, -11.5, -10.3, -9.4], "optB88-vdW": [-9.4, -8.5, -7.8, -7.2], "HSE06-D3(BJ)": [-8.8, -7.9, -7.3, -6.8], "ωB97M-V": [-10.0, -9.0, -8.2, -7.6], "spread": [4.4, 3.6, 3.0, 2.6]}, "log10_rate_per_site_per_second": {"r²SCAN+rVV10": [-6.1, -5.0, -4.3, -3.7], "rev-vdW-DF2": [-9.0, -7.3, -6.2, -5.4], "optB88-vdW": [-5.2, -4.3, -3.7, -3.2], "HSE06-D3(BJ)": [-4.6, -3.8, -3.2, -2.8], "ωB97M-V": [-5.8, -4.8, -4.1, -3.5], "spread": [4.4, 3.5, 3.0, 2.6]}}]}, "run_times": ["placing of the adsorbate's starts, by geometry alone: 3 s on 4 vCPUs (Intel Xeon).", "relaxations with a learned potential, and not DFT, 2 runs (115 atoms): 3 to 52 s each on one shared H100.", "anneals by molecular dynamics, and relaxations with a learned potential, and not DFT, 2 runs (113 to 115 atoms): 35 to 56 s each on one shared H100.", "search for poses with the learned potential PET-MAD-S 1.6.0 and D3 (115 atoms): 986 s on 16 vCPUs (Intel Xeon).", "r²SCAN+rVV10 relaxation, with the learned potential PET-MAD choosing the steps, 11 runs (102 to 115 atoms): 47 to 186 s each on 16 vCPUs (AMD EPYC, Intel Xeon).", "r²SCAN+rVV10 single point, with a search for lower electronic states, 9 runs (102 to 115 atoms): 123 to 229 s each on 16 vCPUs (AMD EPYC, Intel Xeon).", "r²SCAN+rVV10 relaxation of a molecule in the DFT code, with the learned potential PET-MAD choosing the steps, 2 runs (2 to 13 atoms): 25 to 85 s each on 8 vCPUs (AMD EPYC).", "r²SCAN+rVV10 single point of a molecule in the DFT code, with a search for lower electronic states, 2 runs (2 to 13 atoms): 26 to 46 s each on 8 vCPUs (AMD EPYC).", "search for the step's paths with the learned potential PET-MAD and D3(BJ) (115 atoms): 9,376 s on 16 vCPUs (AMD EPYC).", "first guesses at the step's saddles with the learned potential PET-MAD and D3(BJ) (115 atoms): 443 s on 16 vCPUs (AMD EPYC).", "searches for saddles and their ends with a learned potential, and not DFT, 3 runs (115 atoms): 48 to 170 s each on one shared H100.", "turning groups about their bonds, with no energies: 2 s on 4 vCPUs (AMD EPYC).", "checks of the proposed structures with the learned potential PET-MAD and D3(BJ) (115 atoms): 426 s on 8 vCPUs (AMD EPYC).", "r²SCAN+rVV10 search for saddles and their ends in the DFT code, with the learned potential PET-MAD choosing the steps (115 atoms): 2,525 s on 16 vCPUs (AMD EPYC).", "rev-vdW-DF2 single point of a molecule in the DFT code, with a search for lower electronic states, 2 runs (2 to 13 atoms): 21 to 25 s each on 8 vCPUs (AMD EPYC, Intel Xeon).", "optB88-vdW single point of a molecule in the DFT code, with a search for lower electronic states, 2 runs (2 to 13 atoms): 16 to 25 s each on 8 vCPUs (AMD EPYC).", "HSE06-D3(BJ) single point of a molecule in the DFT code, with a search for lower electronic states (13 atoms): 9 s on one H200.", "ωB97M-V single point of a molecule in the DFT code, with a search for lower electronic states (13 atoms): 17 s on one H200.", "HSE06-D3(BJ) single point of a molecule in the DFT code, with a search for lower electronic states (2 atoms): 18 s on 8 vCPUs (Intel Xeon).", "ωB97M-V single point of a molecule in the DFT code, with a search for lower electronic states (2 atoms): 37 s on 8 vCPUs (AMD EPYC).", "rev-vdW-DF2 single point, with a search for lower electronic states, 2 runs (102 to 115 atoms): 45 to 67 s each on 16 vCPUs (AMD EPYC).", "optB88-vdW single point, with a search for lower electronic states, 2 runs (102 to 115 atoms): 48 to 73 s each on 16 vCPUs (AMD EPYC).", "HSE06-D3(BJ) single point, with a search for lower electronic states, 2 runs (102 to 115 atoms): 17 to 21 s each on one H200.", "ωB97M-V single point, with a search for lower electronic states, 2 runs (102 to 115 atoms): 52 s each on one H200.", "rev-vdW-DF2 single points on 4 structures in the DFT code, with a search for lower electronic states (115 atoms): 344 s on 16 vCPUs (AMD EPYC).", "optB88-vdW single points on 4 structures in the DFT code, with a search for lower electronic states (115 atoms): 279 s on 16 vCPUs (AMD EPYC).", "HSE06-D3(BJ) single points on 4 structures in the DFT code, with a search for lower electronic states (115 atoms): 84 s on one H200.", "ωB97M-V single points on 4 structures in the DFT code, with a search for lower electronic states (115 atoms): 197 s on one H200.", "r²SCAN+rVV10 force constants by finite differences in the DFT code, 9 runs (102 to 115 atoms): 127 to 1,740 s each on 16 vCPUs (AMD EPYC).", "r²SCAN+rVV10 force constants by finite differences in the DFT code, 2 runs (2 to 13 atoms): 34 to 432 s each on 8 vCPUs (AMD EPYC)."]}